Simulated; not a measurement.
{"formula": "YAu2In", "space_group": "Fm-3m", "property": "surface energy and work function", "of": {"face": "(1 1 1)", "termination": "half a plane of In, with Au at 1.00 Å beneath it as cut"}, "method": {"name": "r²SCAN on a slab", "program": "dft", "known_error": "In our r²SCAN tests, work functions were 0.2 eV too low on average and up to 0.7 (37 faces of 16 crystals), and five elements' mean surface energies within 21% of measurement; compounds' are untested."}, "notes": ["The surface stress is rough: in our test on one face of a metal, it went from 0.8 to 1.9 N/m with the mesh and the thickness.", "The cut leaves half of one plane on each side, and a face that ends in a whole plane can have very different values.", "The cut breaks 19.1 Au–In (3.01 Å), 14.3 Au–Au (3.48 Å), 14.3 Y–In (3.48 Å) and 9.6 Y–Au (3.01 Å) bonds per nm², for the two new faces together.", "The slab is bare and stoichiometric. A learned potential (PET-OMat) chose its cut and starting positions, from which r²SCAN relaxed it. A reconstruction may have been missed, and no other thickness was tried.", "The values leave out spin–orbit coupling."], "values": {"surface_energy_J_per_m2": 1.07, "work_function_eV": 4.34, "tensile_surface_stress_averaged_over_directions_N_per_m": 0.9, "outer_atoms_move_out_from_slab_middle_A": {"In": -0.26}}, "structure": {"cell": {"a": 6.951}, "sites": [["Y", "4a", 0, 0, 0], ["Au", "8c", 0.25, 0.25, 0.25], ["In", "4b", 0.5, 0.5, 0.5]], "relaxed_in": "r²SCAN", "starting_structure": "a measured one from the Crystallography Open Database", "slab": {"atoms": 32, "thickness_A": 16.1, "surface_cell": {"a": 4.92, "b": 8.51, "gamma": 90.0}}}, "ground_state": {"method": "r²SCAN", "program": "dft", "energy_above_hull_meV_per_atom": 0, "magnetic_order": "none"}, "notes_on_the_results": {"notes": ["Another cut of this face gives 1.07 J/m², as the mean of its two sides."]}, "run_times": {"this_property": ["The learned potential PET-OMat, first guess at the structure, which DFT may not use (4 atoms): 12 s on 4 vCPUs (AMD EPYC).", "The learned potential PET-OMat, screening and relaxations of candidate slabs, 3 runs (at most 112 atoms): from 24 s (1 face) to 79 s (8 faces) on 16 vCPUs, summing to 2.1 min.", "r²SCAN relaxation in a fixed cell, 5 runs (cell with vacuum): from 20 s (16 atoms, 64 k-points, 4 steps) to 54 s (32 atoms, 40 k-points, 5 steps) on 16 vCPUs (AMD EPYC), summing to 2.5 min.", "r²SCAN single point, 5 runs: from 18 s (16 atoms, 121 k-points, cell with vacuum) to 41 s (32 atoms, 77 k-points, cell with vacuum) on 16 vCPUs (AMD EPYC), summing to 2.3 min.", "r²SCAN single point, 4 runs: from 30 s (4 atoms, 2,057 k-points) to 58 s (4 atoms, 2,376 k-points) on 4 vCPUs (AMD EPYC), summing to 2.6 min.", "Together these used 2.0 vCPU-hours.", "These runs were for 5 cuts of its faces together."]}}